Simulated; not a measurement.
{"material": "Ni₂Si on 3C-SiC(001)", "family": "contacts to silicon carbide", "design": {"semiconductor": "3C-SiC", "face": "(001)", "contact": "Ni2Si"}, "name": "Ni₂Si on 3C-SiC(001)", "semiconductor": "3C-SiC", "semiconductor_face": "(001)", "contact": "Ni2Si", "contact_structure": "Co₂Si type", "contact_space_group": "Pnma", "spin": "none, so any magnetic order is left out", "terminating_element": null, "segregated_element": null, "method": "Periodic cells of alternating semiconductor and contact, each with two interfaces and its own orientation of the contact, which takes the strain. The learned potential PET-MAD chose each cell's endings and arrangement. Our DFT code then relaxed all but the semiconductor's middle in r²SCAN (PAW, 480 eV). A barrier joins r²SCAN's Fermi level to the bulk's HSE06 band edges through the electrostatic potential in that middle, with spin–orbit coupling in the valence edge. It and the interface energy are means of the cell's two interfaces. The interface energy is against the bulk semiconductor and the strained contact, whose strain energy is the learned potential's, at the chemical potentials given, which are in the middle of any range that is left free, and against the pure element for any added atoms. That with no reservoir has each cell at the potentials that favour it least, of those that the two crystals allow. A relaxation has settled once its forces are under 0.12 eV/Å and the next step promises under 0.03 eV, or once they are under 0.35 eV/Å and two steps have gained under 0.03 eV.", "check_against_measurements": {"summary": "This method failed its comparison with measurements on such contacts. Against 8 published barriers of cleanly laid or reacted contacts on bare 6H-SiC, it was 0.39 eV off (root mean square), and 0.18 eV too high on average. Seven more, on oxygen-covered 3C-SiC, were 0.71 eV too low. Over all 15, the difference between two contacts was 0.51 eV off, which is worse than the 0.41 eV of predicting none, and had the right sign in only 12 of 23 pairs that differ by 0.2 eV or more. Most compounds, and interface energies, are unchecked. The calculated gaps are 0.11 to 0.14 eV under the measured ones in Hara's thesis (Kyoto University). So these values are this method's, and aren't known to be a real contact's.", "properties": {}}, "notes": ["every interface is clean and at 0 K; the search lets the outer 3 to 4 Å of each crystal mix, which for a reactive metal can take up most or all of the contact, as that may be only 11 Å thick", "the search is short and can miss the lowest arrangement, and the barriers have no image lowering or band bending", "the k-mesh is shifted to leave out the zone's centre, so states at a band's very edge aren't sampled; a negative barrier means that the Fermi level lies in the band, and its size is rough", "VASP supplied the band edges' small steps from the k-mesh to the true extrema, and the spin–orbit shift"], "electron_barrier_eV": 0.56, "hole_barrier_eV": 1.66, "hse06_band_gap_eV": 2.22, "interface_energy_J_per_m2": 1.82, "interface_energy_with_no_reservoir_J_per_m2": 2.11, "values_are": "means over the cells", "cells_without_a_result": 0, "barrier_standard_error_eV": 0.16, "barrier_standard_error_is": "from the 0.27 eV by which such a contact's cells usually scatter", "chemical_potentials_against_the_elements_eV": {"Si": -0.36, "C": -0.36, "Ni": -0.62}, "cells": [{"contact_face": "(001)", "contact_strains_percent": [4.6, -0.7], "area_angstrom2": 75.8, "formula": "C72Ni73Si119", "electron_barrier_eV": 0.58, "hole_barrier_eV": 1.64, "interface_energy_J_per_m2": 1.92, "rough_electron_barriers_at_the_semiconductors_upper_and_lower_faces_from_the_field_in_its_middle_eV": [0.52, 0.63], "k_mesh": [4, 2, 1], "largest_force_eV_per_angstrom": 0.077, "relaxation_settled": true, "thickest_mixed_layer_angstrom": 0.0, "contact_atoms": 112, "contact_atoms_over_3.6_angstrom_from_the_semiconductors": 80, "structure_from_the_learned_potential": {"lattice_angstrom": [[-6.157, 0.0, 0.0], [-3.079, -12.314, 0.0], [0.691, 5.706, 38.009]], "species": ["Ni", "Ni", "Ni", "Ni", "Ni", "Ni", "Ni", "Ni", "Si", "Si", "Si", "Ni", "Si", "Si", "Si", "Ni", "Si", "Si", "Ni", "Ni", "Ni", "Ni", "Ni", "Ni", "Ni", "Si", "Si", "Si", "Si", "Si", "Si", "Si", "Si", "C", "C", "C", "C", "C", "C", "C", "C", "Si", "Si", "Si", "Si", "Si", "Si", "Si", "Si", "C", "C", "C", "C", "C", "C", "C", "C", "Si", "Si", "Si", "Si", "Si", "Si", "Si", "Si", "C", "C", "C", "C", "C", "C", "C", "C", "Si", "Si", "Si", "Si", "Si", "Si", "Si", "Si", "C", "C", "C", "C", "C", "C", "C", "C", "Si", "Si", "Si", "Si", "Si", "Si", "Si", "Si", "C", "C", "C", "C", "C", "C", "C", "C", "Si", "Si", "Si", "Si", "Si", "Si", "Si", "Si", "C", "C", "C", "C", "C", "C", "C", "C", "Si", "Si", "Si", "Si", "Si", "Si", "Si", "Si", "C", "C", "C", "C", "C", "C", "C", "C", "Si", "Si", "Si", "Si", "Si", "Si", "Si", "Si", "C", "C", "C", "C", "C", "C", "C", "C", "Si", "Si", "Si", "Si", "Si", "Si", "Si", "Si", "C", "C", "C", "C", "C", "C", "C", "C", "Si", "Si", "Si", "Si", "Si", "Si", "Si", "Si", "Ni", "Ni", "Ni", "Ni", "Ni", "Ni", "Si", "Si", "Si", "Ni", "Si", "Ni", "Si", "Si", "Si", "Ni", "Ni", "Ni", "Ni", "Ni", "Ni", "Ni", "Ni", "Si", "Si", "Si", "Si", "Ni", "Ni", "Ni", "Ni", "Ni", "Ni", "Ni", "Ni", "Si", "Si", "Si", "Si", "Ni", "Ni", "Ni", "Ni", "Ni", "Ni", "Ni", "Ni", "Si", "Si", "Si", "Si", "Ni", "Ni", "Ni", "Ni", "Ni", "Ni", "Ni", "Ni", "Si", "Si", "Si", "Si", "Ni", "Ni", "Ni", "Ni", "Ni", "Ni", "Ni", "Ni", "Si", "Si", "Si", "Si", "Ni", "Ni", "Ni", "Ni", "Ni", "Ni", "Ni", "Ni", "Si", "Si", "Si", "Si"], "cartesian_positions_angstrom": [[-7.377, -8.331, -14.75], [-5.934, -2.093, -14.726], [-3.329, -5.628, -14.686], [-3.79, -0.786, -14.626], [-4.967, -11.532, -14.296], [-2.957, -10.013, -14.464], [-5.286, -7.198, -14.498], [-1.321, -4.085, -14.236], [-8.84, -12.149, -13.653], [-7.545, -6.31, -13.534], [-4.908, -9.21, -13.478], [-4.74, -3.919, -13.481], [-2.898, -2.597, -13.308], [-7.757, -9.484, -12.755], [-4.542, -6.114, -12.707], [-4.856, -1.56, -12.513], [-6.581, -3.003, -12.468], [-3.202, -0.085, -12.527], [-1.18, -0.982, -12.454], [-2.787, -4.788, -12.17], [-6.251, -7.708, -12.137], [-2.933, -7.684, -12.149], [-3.444, -10.58, -12.109], [-6.38, -5.073, -11.934], [-5.963, -10.368, -11.875], [-4.563, -4.664, -10.463], [-7.776, -10.739, -10.431], [-4.599, -7.71, -10.423], [-7.68, -7.686, -10.36], [-4.298, -1.524, -10.35], [-1.871, -1.495, -10.322], [-1.609, -4.631, -10.28], [-4.548, -10.767, -10.225], [-4.614, -3.106, -9.331], [-7.706, -12.29, -9.296], [-4.597, -6.176, -9.289], [-1.552, -3.066, -9.268], [-7.707, -9.222, -9.261], [-7.702, -6.176, -9.22], [-1.539, 0.002, -9.207], [-4.606, -9.198, -9.217], [-6.147, -3.073, -8.221], [-3.096, -3.088, -8.182], [-6.137, -6.16, -8.179], [-6.142, -0.01, -8.177], [-6.179, -12.288, -8.162], [-3.088, -6.171, -8.157], [-6.165, -9.219, -8.164], [-3.068, -9.218, -8.146], [-6.15, -4.609, -7.105], [-6.147, -1.55, -7.099], [-3.096, -1.537, -7.095], [-3.084, -4.62, -7.084], [-3.074, -10.776, -7.082], [-6.155, -7.686, -7.074], [-6.163, -10.758, -7.073], [-3.077, -7.692, -7.054], [-1.541, -1.542, -6.007], [-1.535, -4.614, -6.001], [-4.621, -4.614, -5.992], [-4.622, -1.542, -5.99], [-4.616, -10.774, -5.991], [-7.698, -10.77, -5.983], [-7.692, -7.688, -5.979], [-4.62, -7.696, -5.978], [-7.696, -9.231, -4.895], [-1.537, -6.148, -4.899], [-1.539, -3.076, -4.908], [-4.618, -9.238, -4.896], [-4.62, -6.153, -4.898], [-4.619, -3.078, -4.899], [-4.619, -0.0, -4.9], [-1.54, -0.004, -4.908], [-6.157, -12.314, -3.81], [-6.157, -9.236, -3.81], [-6.157, -6.157, -3.81], [-3.079, -12.314, -3.81], [-3.079, -9.236, -3.81], [-3.079, -6.157, -3.81], [-3.079, -3.079, -3.81], [-6.157, -3.079, -3.81], [-6.157, -10.775, -2.721], [-6.157, -7.696, -2.721], [-6.157, -4.618, -2.721], [-3.079, -10.775, -2.721], [-3.079, -7.696, -2.721], [-3.079, -4.618, -2.721], [-3.079, -1.539, -2.721], [-6.157, -1.539, -2.721], [-1.539, -1.539, -1.633], [-4.618, -10.775, -1.633], [-4.618, -7.696, -1.633], [-4.618, -1.539, -1.633], [-7.696, -10.775, -1.633], [-7.696, -7.696, -1.633], [-1.539, -4.618, -1.633], [-4.618, -4.618, -1.633], [-1.539, 0.0, -0.544], [-4.618, -9.236, -0.544], [-4.618, -6.157, -0.544], [-4.618, 0.0, -0.544], [-7.696, -9.236, -0.544], [-1.539, -6.157, -0.544], [-1.539, -3.079, -0.544], [-4.618, -3.079, -0.544], [-6.157, -3.079, 0.544], [-3.079, -12.314, 0.544], [-3.079, -9.236, 0.544], [-3.079, -3.079, 0.544], [-6.157, -12.314, 0.544], [-6.157, -9.236, 0.544], [-6.157, -6.157, 0.544], [-3.079, -6.157, 0.544], [-6.157, -1.539, 1.633], [-3.079, -10.775, 1.633], [-3.079, -7.696, 1.633], [-3.079, -1.539, 1.633], [-6.157, -10.775, 1.633], [-6.157, -7.696, 1.633], [-6.157, -4.618, 1.633], [-3.079, -4.618, 1.633], [-4.618, -4.618, 2.721], [-4.618, -1.539, 2.721], [-7.696, -10.775, 2.721], [-1.539, -4.618, 2.721], [-1.539, -1.539, 2.721], [-4.618, -10.775, 2.721], [-4.618, -7.696, 2.721], [-7.696, -7.696, 2.721], [-4.618, -3.079, 3.81], [-7.696, -12.314, 3.81], [-7.696, -9.236, 3.81], [-1.539, -3.079, 3.81], [-4.618, -12.314, 3.81], [-4.618, -9.236, 3.81], [-4.618, -6.157, 3.81], [-1.539, -6.157, 3.81], [-3.084, -6.158, 4.885], [-3.081, -3.072, 4.889], [-6.153, -12.309, 4.913], [-6.157, -6.166, 4.892], [-6.156, -3.069, 4.892], [-3.075, -12.311, 4.915], [-3.076, -9.254, 4.904], [-6.156, -9.244, 4.908], [-6.173, -4.616, 5.955], [-3.091, -7.705, 5.958], [-3.101, -4.609, 5.964], [-6.159, -7.707, 5.994], [-3.07, -1.543, 5.997], [-6.143, -1.535, 6.007], [-6.141, -10.772, 6.031], [-3.06, -10.784, 6.043], [-1.556, -4.612, 7.024], [-7.731, -7.696, 7.044], [-4.648, -4.61, 7.039], [-4.599, -7.709, 7.067], [-1.532, -1.551, 7.085], [-4.597, -1.548, 7.102], [-4.604, -10.771, 7.145], [-7.663, -10.781, 7.153], [-1.602, -6.14, 8.08], [-4.633, -6.154, 8.103], [-1.557, -3.112, 8.152], [-4.666, -3.099, 8.16], [-7.717, -9.19, 8.178], [-1.51, -0.022, 8.199], [-4.571, -9.208, 8.244], [-4.522, -0.036, 8.261], [-6.209, -6.193, 9.107], [-6.171, -8.928, 9.19], [-3.115, -3.229, 9.217], [-3.118, -6.054, 9.22], [-6.117, -0.063, 9.272], [-6.208, -3.101, 9.303], [-2.953, -0.26, 9.41], [-3.017, -9.203, 9.435], [-8.769, -11.023, 10.938], [-6.238, -4.89, 10.921], [-3.125, -7.344, 10.978], [-2.884, -1.948, 10.995], [-3.259, -4.624, 11.058], [-6.417, -1.376, 11.073], [-6.444, -10.145, 11.119], [-6.992, -7.251, 11.124], [-4.959, -3.051, 11.441], [-5.224, -11.955, 11.564], [-4.308, -0.543, 12.09], [-8.123, -9.012, 12.157], [-4.864, -6.292, 12.139], [-1.465, -3.46, 12.151], [-4.071, -9.967, 12.242], [-5.673, -8.436, 12.621], [-1.602, -5.772, 12.805], [-3.076, -12.05, 13.103], [-3.605, -2.951, 13.161], [-5.626, -4.39, 13.318], [-7.048, -10.808, 13.332], [-1.726, -1.446, 13.34], [-3.424, -7.493, 13.479], [-7.443, -8.269, 14.17], [-3.525, -5.194, 14.111], [-5.845, -2.159, 14.093], [-5.06, -11.526, 14.187], [-5.624, -6.734, 14.404], [-1.654, -3.743, 14.474], [-4.054, -0.717, 14.423], [-3.241, -9.859, 14.378], [-1.911, -6.371, 15.271], [-4.318, -3.385, 15.389], [-0.411, -0.383, 15.409], [-5.765, -9.525, 15.158], [-6.258, -4.935, 15.612], [-2.454, -1.9, 15.584], [-7.851, -11.136, 15.562], [-4.03, -8.055, 15.626], [-8.045, -8.885, 16.333], [-4.187, -5.825, 16.332], [-6.531, -2.72, 16.428], [-5.77, -11.944, 16.372], [-6.138, -7.362, 16.776], [-2.296, -4.267, 16.842], [-4.587, -1.183, 16.855], [-3.82, -10.42, 16.794], [-2.081, -6.551, 17.549], [-4.356, -3.399, 17.667], [-0.51, -0.322, 17.658], [-5.895, -9.57, 17.533], [-6.155, -4.907, 17.857], [-2.33, -1.821, 17.882], [-7.704, -11.037, 17.881], [-3.876, -8.04, 17.883], [-7.501, -8.401, 18.772], [-3.685, -5.322, 18.717], [-5.966, -2.194, 18.806], [-5.212, -11.416, 18.768], [-5.499, -6.821, 18.941], [-1.619, -3.696, 18.998], [-3.931, -0.614, 19.028], [-3.18, -9.873, 19.076], [-7.583, -5.948, 19.71], [-3.716, -2.861, 19.881], [-9.103, -12.076, 19.818], [-5.279, -9.035, 19.881], [-5.648, -4.4, 20.216], [-1.776, -1.354, 20.294], [-7.187, -10.543, 20.32], [-3.309, -7.533, 20.246], [-7.345, -8.368, 21.13], [-3.583, -5.308, 20.977], [-5.818, -2.196, 21.087], [-5.114, -11.442, 21.074], [-5.601, -6.73, 21.168], [-1.742, -3.846, 21.249], [-4.05, -0.623, 21.286], [-3.356, -9.93, 21.389], [-1.997, -6.45, 22.096], [-4.414, -3.659, 22.248], [-0.388, -0.325, 22.187], [-5.825, -9.716, 22.43], [-6.314, -5.004, 22.554], [-2.606, -2.068, 22.403], [-7.852, -11.125, 22.488], [-4.115, -7.972, 22.408]]}, "structure_relaxed_in_r2scan": {"lattice_angstrom": [[-6.157, 0.0, 0.0], [-3.079, -12.314, 0.0], [0.613, 5.734, 37.969]], "species": ["Ni", "Ni", "Ni", "Ni", "Ni", "Ni", "Ni", "Ni", "Si", "Si", "Si", "Ni", "Si", "Si", "Si", "Ni", "Si", "Si", "Ni", "Ni", "Ni", "Ni", "Ni", "Ni", "Ni", "Si", "Si", "Si", "Si", "Si", "Si", "Si", "Si", "C", "C", "C", "C", "C", "C", "C", "C", "Si", "Si", "Si", "Si", "Si", "Si", "Si", "Si", "C", "C", "C", "C", "C", "C", "C", "C", "Si", "Si", "Si", "Si", "Si", "Si", "Si", "Si", "C", "C", "C", "C", "C", "C", "C", "C", "Si", "Si", "Si", "Si", "Si", "Si", "Si", "Si", "C", "C", "C", "C", "C", "C", "C", "C", "Si", "Si", "Si", "Si", "Si", "Si", "Si", "Si", "C", "C", "C", "C", "C", "C", "C", "C", "Si", "Si", "Si", "Si", "Si", "Si", "Si", "Si", "C", "C", "C", "C", "C", "C", "C", "C", "Si", "Si", "Si", "Si", "Si", "Si", "Si", "Si", "C", "C", "C", "C", "C", "C", "C", "C", "Si", "Si", "Si", "Si", "Si", "Si", "Si", "Si", "C", "C", "C", "C", "C", "C", "C", "C", "Si", "Si", "Si", "Si", "Si", "Si", "Si", "Si", "C", "C", "C", "C", "C", "C", "C", "C", "Si", "Si", "Si", "Si", "Si", "Si", "Si", "Si", "Ni", "Ni", "Ni", "Ni", "Ni", "Ni", "Si", "Si", "Si", "Ni", "Si", "Ni", "Si", "Si", "Si", "Ni", "Ni", "Ni", "Ni", "Ni", "Ni", "Ni", "Ni", "Si", "Si", "Si", "Si", "Ni", "Ni", "Ni", "Ni", "Ni", "Ni", "Ni", "Ni", "Si", "Si", "Si", "Si", "Ni", "Ni", "Ni", "Ni", "Ni", "Ni", "Ni", "Ni", "Si", "Si", "Si", "Si", "Ni", "Ni", "Ni", "Ni", "Ni", "Ni", "Ni", "Ni", "Si", "Si", "Si", "Si", "Ni", "Ni", "Ni", "Ni", "Ni", "Ni", "Ni", "Ni", "Si", "Si", "Si", "Si", "Ni", "Ni", "Ni", "Ni", "Ni", "Ni", "Ni", "Ni", "Si", "Si", "Si", "Si"], "cartesian_positions_angstrom": [[-7.375, -8.307, -14.725], [-5.893, -2.099, -14.761], [-3.284, -5.644, -14.686], [-3.743, -0.807, -14.583], [-4.99, -11.495, -14.189], [-2.922, -10.055, -14.472], [-5.245, -7.226, -14.47], [-1.291, -4.062, -14.22], [-8.862, -12.193, -13.661], [-7.492, -6.29, -13.523], [-4.857, -9.218, -13.439], [-4.731, -3.924, -13.484], [-2.897, -2.629, -13.278], [-7.788, -9.467, -12.723], [-4.534, -6.118, -12.683], [-4.857, -1.586, -12.532], [-6.535, -3.042, -12.417], [-3.176, -0.15, -12.448], [-1.181, -1.046, -12.466], [-2.772, -4.791, -12.215], [-6.246, -7.73, -12.144], [-2.915, -7.644, -12.162], [-3.436, -10.625, -12.129], [-6.358, -5.1, -11.902], [-5.987, -10.406, -11.894], [-4.548, -4.676, -10.433], [-7.795, -10.743, -10.424], [-4.601, -7.703, -10.423], [-7.682, -7.687, -10.363], [-4.33, -1.524, -10.345], [-1.871, -1.476, -10.315], [-1.634, -4.631, -10.288], [-4.548, -10.761, -10.239], [-4.614, -3.106, -9.328], [-7.724, -12.287, -9.293], [-4.594, -6.181, -9.274], [-1.56, -3.058, -9.281], [-7.706, -9.222, -9.266], [-7.707, -6.173, -9.232], [-1.548, 0.014, -9.213], [-4.605, -9.199, -9.231], [-6.154, -3.072, -8.224], [-3.099, -3.088, -8.179], [-6.14, -6.158, -8.184], [-6.154, -0.008, -8.174], [-6.188, -12.284, -8.164], [-3.088, -6.175, -8.153], [-6.164, -9.219, -8.172], [-3.069, -9.218, -8.149], [-6.155, -4.607, -7.106], [-6.153, -1.549, -7.098], [-3.1, -1.536, -7.096], [-3.082, -4.62, -7.082], [-3.077, -10.775, -7.081], [-6.157, -7.687, -7.076], [-6.165, -10.757, -7.073], [-3.076, -7.695, -7.052], [-1.544, -1.541, -6.007], [-1.535, -4.613, -6.001], [-4.623, -4.614, -5.996], [-4.625, -1.542, -5.992], [-4.618, -10.773, -5.992], [-7.701, -10.769, -5.984], [-7.692, -7.689, -5.981], [-4.62, -7.698, -5.981], [-7.696, -9.231, -4.895], [-1.536, -6.149, -4.899], [-1.54, -3.076, -4.907], [-4.619, -9.238, -4.896], [-4.621, -6.153, -4.9], [-4.62, -3.079, -4.9], [-4.62, -0.0, -4.901], [-1.54, -0.003, -4.908], [-6.157, -12.314, -3.81], [-6.157, -9.236, -3.81], [-6.157, -6.157, -3.81], [-3.079, -12.314, -3.81], [-3.079, -9.236, -3.81], [-3.079, -6.157, -3.81], [-3.079, -3.079, -3.81], [-6.157, -3.079, -3.81], [-6.157, -10.775, -2.721], [-6.157, -7.696, -2.721], [-6.157, -4.618, -2.721], [-3.079, -10.775, -2.721], [-3.079, -7.696, -2.721], [-3.079, -4.618, -2.721], [-3.079, -1.539, -2.721], [-6.157, -1.539, -2.721], [-1.539, -1.539, -1.633], [-4.618, -10.775, -1.633], [-4.618, -7.696, -1.633], [-4.618, -1.539, -1.633], [-7.696, -10.775, -1.633], [-7.696, -7.696, -1.633], [-1.539, -4.618, -1.633], [-4.618, -4.618, -1.633], [-1.539, 0.0, -0.544], [-4.618, -9.236, -0.544], [-4.618, -6.157, -0.544], [-4.618, 0.0, -0.544], [-7.696, -9.236, -0.544], [-1.539, -6.157, -0.544], [-1.539, -3.079, -0.544], [-4.618, -3.079, -0.544], [-6.157, -3.079, 0.544], [-3.079, -12.314, 0.544], [-3.079, -9.236, 0.544], [-3.079, -3.079, 0.544], [-6.157, -12.314, 0.544], [-6.157, -9.236, 0.544], [-6.157, -6.157, 0.544], [-3.079, -6.157, 0.544], [-6.157, -1.539, 1.633], [-3.079, -10.775, 1.633], [-3.079, -7.696, 1.633], [-3.079, -1.539, 1.633], [-6.157, -10.775, 1.633], [-6.157, -7.696, 1.633], [-6.157, -4.618, 1.633], [-3.079, -4.618, 1.633], [-4.618, -4.618, 2.721], [-4.618, -1.539, 2.721], [-7.696, -10.775, 2.721], [-1.539, -4.618, 2.721], [-1.539, -1.539, 2.721], [-4.618, -10.775, 2.721], [-4.618, -7.696, 2.721], [-7.696, -7.696, 2.721], [-4.618, -3.079, 3.81], [-7.696, -12.314, 3.81], [-7.696, -9.236, 3.81], [-1.539, -3.079, 3.81], [-4.618, -12.314, 3.81], [-4.618, -9.236, 3.81], [-4.618, -6.157, 3.81], [-1.539, -6.157, 3.81], [-3.085, -6.156, 4.886], [-3.081, -3.074, 4.892], [-6.154, -12.308, 4.914], [-6.157, -6.166, 4.891], [-6.155, -3.072, 4.892], [-3.075, -12.308, 4.916], [-3.076, -9.252, 4.906], [-6.156, -9.243, 4.909], [-6.169, -4.619, 5.953], [-3.088, -7.701, 5.956], [-3.099, -4.612, 5.969], [-6.156, -7.705, 5.993], [-3.069, -1.543, 5.992], [-6.142, -1.535, 5.999], [-6.143, -10.77, 6.031], [-3.061, -10.782, 6.044], [-1.548, -4.614, 7.027], [-7.73, -7.693, 7.043], [-4.651, -4.61, 7.046], [-4.594, -7.704, 7.069], [-1.528, -1.551, 7.079], [-4.598, -1.55, 7.098], [-4.608, -10.773, 7.147], [-7.664, -10.781, 7.158], [-1.593, -6.141, 8.088], [-4.632, -6.156, 8.115], [-1.549, -3.11, 8.142], [-4.663, -3.099, 8.156], [-7.716, -9.187, 8.18], [-1.506, -0.025, 8.197], [-4.566, -9.203, 8.245], [-4.525, -0.04, 8.257], [-6.206, -6.206, 9.121], [-6.168, -8.934, 9.185], [-3.108, -3.218, 9.203], [-3.11, -6.039, 9.22], [-6.12, -0.082, 9.268], [-6.206, -3.075, 9.302], [-2.952, -0.292, 9.4], [-3.012, -9.174, 9.435], [-8.701, -11.022, 10.928], [-6.237, -4.901, 10.936], [-3.089, -7.311, 10.998], [-2.886, -1.977, 11.011], [-3.238, -4.61, 11.068], [-6.37, -1.369, 11.092], [-6.42, -10.145, 11.124], [-6.967, -7.217, 11.188], [-4.962, -3.077, 11.456], [-5.275, -11.992, 11.566], [-4.29, -0.598, 12.148], [-8.1, -8.996, 12.161], [-4.835, -6.29, 12.17], [-1.45, -3.438, 12.161], [-4.043, -10.002, 12.168], [-5.625, -8.491, 12.648], [-1.621, -5.728, 12.802], [-3.082, -12.042, 13.082], [-3.61, -2.949, 13.173], [-5.617, -4.405, 13.348], [-7.036, -10.81, 13.347], [-1.729, -1.444, 13.369], [-3.385, -7.446, 13.525], [-7.416, -8.252, 14.166], [-3.502, -5.156, 14.124], [-5.832, -2.151, 14.072], [-5.042, -11.489, 14.169], [-5.618, -6.742, 14.395], [-1.64, -3.741, 14.484], [-4.054, -0.71, 14.443], [-3.254, -9.847, 14.333], [-1.874, -6.344, 15.286], [-4.331, -3.376, 15.41], [-0.446, -0.404, 15.391], [-5.784, -9.537, 15.192], [-6.25, -4.934, 15.603], [-2.477, -1.92, 15.6], [-7.918, -11.151, 15.558], [-4.073, -8.093, 15.618], [-8.066, -8.866, 16.291], [-4.173, -5.845, 16.291], [-6.536, -2.72, 16.437], [-5.798, -11.927, 16.327], [-6.129, -7.376, 16.808], [-2.313, -4.239, 16.877], [-4.601, -1.172, 16.88], [-3.823, -10.418, 16.812], [-2.099, -6.559, 17.536], [-4.407, -3.416, 17.678], [-0.546, -0.346, 17.628], [-5.932, -9.604, 17.532], [-6.173, -4.944, 17.826], [-2.339, -1.81, 17.879], [-7.73, -11.036, 17.866], [-3.872, -8.018, 17.869], [-7.506, -8.402, 18.756], [-3.702, -5.34, 18.706], [-5.95, -2.16, 18.833], [-5.224, -11.44, 18.752], [-5.487, -6.822, 18.976], [-1.571, -3.658, 18.998], [-3.927, -0.596, 19.028], [-3.161, -9.834, 19.074], [-7.581, -5.94, 19.679], [-3.706, -2.881, 19.853], [-9.12, -12.064, 19.776], [-5.29, -9.042, 19.827], [-5.648, -4.385, 20.186], [-1.79, -1.349, 20.308], [-7.215, -10.521, 20.325], [-3.3, -7.56, 20.281], [-7.269, -8.305, 21.102], [-3.544, -5.273, 20.951], [-5.819, -2.189, 21.103], [-5.139, -11.432, 21.053], [-5.554, -6.653, 21.205], [-1.714, -3.824, 21.233], [-4.078, -0.614, 21.273], [-3.404, -9.951, 21.355], [-1.991, -6.428, 22.072], [-4.449, -3.675, 22.229], [-0.41, -0.294, 22.159], [-5.872, -9.734, 22.416], [-6.352, -4.981, 22.596], [-2.671, -2.087, 22.385], [-7.9, -11.128, 22.471], [-4.185, -8.029, 22.402]]}}, {"contact_face": "(100)", "contact_strains_percent": [-1.8, -6.9], "area_angstrom2": 47.4, "formula": "C50Ni36Si71", "electron_barrier_eV": 0.69, "hole_barrier_eV": 1.53, "interface_energy_J_per_m2": 1.53, "rough_electron_barriers_at_the_semiconductors_upper_and_lower_faces_from_the_field_in_its_middle_eV": [0.77, 0.61], "k_mesh": [4, 4, 1], "largest_force_eV_per_angstrom": 0.066, "relaxation_settled": true, "thickest_mixed_layer_angstrom": 0.0, "contact_atoms": 52, "contact_atoms_over_3.6_angstrom_from_the_semiconductors": 31, "structure_from_the_learned_potential": {"lattice_angstrom": [[3.079, 6.157, 0.0], [-6.157, 3.079, 0.0], [4.303, 1.06, 35.993]], "species": ["Ni", "Ni", "Ni", "Ni", "Ni", "Ni", "Si", "Si", "Si", "Si", "Ni", "Ni", "Ni", "Ni", "Ni", "Ni", "Si", "Si", "Si", "Si", "Si", "C", "C", "C", "C", "C", "Si", "Si", "Si", "Si", "Si", "C", "C", "C", "C", "C", "Si", "Si", "Si", "Si", "Si", "C", "C", "C", "C", "C", "Si", "Si", "Si", "Si", "Si", "C", "C", "C", "C", "C", "Si", "Si", "Si", "Si", "Si", "C", "C", "C", "C", "C", "Si", "Si", "Si", "Si", "Si", "C", "C", "C", "C", "C", "Si", "Si", "Si", "Si", "Si", "C", "C", "C", "C", "C", "Si", "Si", "Si", "Si", "Si", "C", "C", "C", "C", "C", "Si", "Si", "Si", "Si", "Si", "C", "C", "C", "C", "C", "Si", "Si", "Si", "Si", "Si", "C", "C", "C", "C", "C", "Si", "Si", "Si", "Si", "Si", "Ni", "Ni", "Ni", "Ni", "Ni", "Ni", "Si", "Si", "Si", "Si", "Ni", "Ni", "Ni", "Ni", "Ni", "Ni", "Ni", "Ni", "Si", "Si", "Si", "Si", "Ni", "Ni", "Ni", "Ni", "Ni", "Ni", "Ni", "Ni", "Si", "Si", "Si", "Si", "Ni", "Ni"], "cartesian_positions_angstrom": [[-0.087, 1.648, -14.802], [-3.363, 3.228, -14.711], [-2.752, 8.112, -14.438], [0.276, 6.508, -14.383], [-0.852, 4.128, -13.87], [-3.953, 5.594, -13.804], [1.32, 4.45, -13.242], [-1.785, 2.284, -13.301], [-1.786, 6.101, -13.195], [-4.943, 3.499, -12.885], [1.959, 6.54, -12.466], [0.307, 2.401, -12.148], [-2.822, 4.216, -12.146], [-0.41, 7.728, -12.117], [-2.906, 7.635, -12.031], [-0.133, 5.233, -11.807], [-1.641, 1.53, -10.49], [-4.437, 4.63, -10.438], [1.595, 4.657, -10.401], [-1.605, 4.586, -10.289], [-1.608, 7.69, -10.259], [-4.593, 6.166, -9.299], [-1.542, 3.03, -9.273], [1.54, 6.191, -9.275], [-4.625, 3.12, -9.263], [-1.553, 6.144, -9.198], [0.013, 3.061, -8.204], [-0.009, 0.033, -8.181], [-3.082, 3.074, -8.171], [0.012, 6.157, -8.167], [-3.093, 6.164, -8.148], [0.006, 4.604, -7.098], [-3.085, 7.718, -7.084], [-0.003, 7.697, -7.079], [0.004, 1.552, -7.077], [-3.082, 4.615, -7.077], [-1.534, 4.616, -5.996], [1.537, 4.62, -5.992], [-1.543, 7.7, -5.991], [-1.539, 1.545, -5.99], [-4.618, 4.618, -5.985], [-4.619, 3.08, -4.897], [1.54, 3.081, -4.899], [1.537, 6.16, -4.902], [-1.539, 3.081, -4.9], [-1.539, 6.157, -4.904], [0.0, 6.157, -3.81], [-3.079, 3.079, -3.81], [-3.079, 6.157, -3.81], [0.0, 0.0, -3.81], [0.0, 3.079, -3.81], [-3.079, 1.539, -2.721], [-3.079, 4.618, -2.721], [-3.079, 7.696, -2.721], [0.0, 1.539, -2.721], [0.0, 4.618, -2.721], [1.539, 4.618, -1.633], [-1.539, 1.539, -1.633], [-1.539, 4.618, -1.633], [-1.539, 7.696, -1.633], [-4.618, 4.618, -1.633], [1.539, 6.157, -0.544], [-1.539, 3.079, -0.544], [-1.539, 6.157, -0.544], [-4.618, 3.079, -0.544], [1.539, 3.079, -0.544], [-3.079, 6.157, 0.544], [0.0, 0.0, 0.544], [0.0, 3.079, 0.544], [0.0, 6.157, 0.544], [-3.079, 3.079, 0.544], [-3.079, 7.696, 1.633], [0.0, 1.539, 1.633], [0.0, 4.618, 1.633], [-3.079, 1.539, 1.633], [-3.079, 4.618, 1.633], [-1.539, 4.618, 2.721], [-1.539, 7.696, 2.721], [-4.618, 4.618, 2.721], [1.539, 4.618, 2.721], [-1.539, 1.539, 2.721], [-1.539, 6.157, 3.81], [-4.618, 3.079, 3.81], [1.539, 3.079, 3.81], [1.539, 6.157, 3.81], [-1.539, 3.079, 3.81], [0.002, 3.074, 4.9], [0.0, 6.153, 4.899], [-3.079, 3.077, 4.898], [-3.078, 6.158, 4.901], [0.0, -0.002, 4.901], [-0.003, 7.694, 5.986], [-3.079, 4.617, 5.987], [0.004, 4.612, 5.99], [0.002, 1.536, 5.992], [-3.079, 7.696, 5.997], [-1.538, 4.611, 7.072], [-1.544, 1.535, 7.073], [-4.614, 4.614, 7.083], [-1.536, 7.697, 7.084], [1.539, 4.612, 7.089], [-1.547, 3.072, 8.161], [-1.534, 6.147, 8.161], [1.534, 6.161, 8.172], [-4.603, 3.083, 8.184], [1.535, 3.068, 8.186], [0.001, 0.004, 9.252], [-3.059, 6.142, 9.258], [-0.029, 3.066, 9.26], [-0.007, 6.155, 9.264], [-3.057, 3.074, 9.284], [-3.06, 7.695, 10.298], [-0.028, 4.599, 10.335], [-0.019, 1.544, 10.367], [-3.079, 1.539, 10.371], [-3.043, 4.606, 10.389], [1.55, 4.462, 11.353], [-4.612, 4.663, 11.454], [-1.566, 7.823, 11.471], [-1.543, 1.315, 11.467], [-1.512, 4.811, 11.506], [1.628, 5.789, 13.028], [-1.694, 6.402, 13.159], [-4.295, 6.138, 13.196], [-4.928, 3.334, 13.237], [-2.05, 2.037, 13.524], [-0.744, 4.219, 13.609], [-2.962, 4.084, 14.134], [0.091, 2.24, 14.231], [-3.035, 7.726, 14.397], [0.067, 6.194, 14.555], [-3.954, 2.033, 15.071], [-0.794, 0.47, 15.155], [1.036, 4.124, 15.492], [-2.144, 5.716, 15.555], [-4.587, 4.481, 15.942], [-1.559, 2.914, 15.985], [-2.745, 8.199, 16.677], [0.344, 6.715, 16.723], [-3.718, 6.303, 17.193], [-0.617, 4.76, 17.124], [-3.708, 2.502, 17.251], [-0.59, 0.926, 17.314], [-2.734, 4.395, 17.776], [0.337, 2.846, 17.783], [-1.564, 6.736, 18.387], [1.518, 5.195, 18.383], [-5.067, 3.549, 18.87], [-2.011, 2.011, 18.842], [-3.913, 5.917, 19.447], [-0.82, 4.372, 19.383], [-2.948, 7.813, 19.951], [0.138, 6.262, 19.963], [-2.944, 3.991, 20.012], [0.124, 2.446, 20.016], [-3.886, 2.045, 20.534], [-0.828, 0.525, 20.559]]}, "structure_relaxed_in_r2scan": {"lattice_angstrom": [[3.079, 6.157, 0.0], [-6.157, 3.079, 0.0], [4.293, 1.048, 35.962]], "species": ["Ni", "Ni", "Ni", "Ni", "Ni", "Ni", "Si", "Si", "Si", "Si", "Ni", "Ni", "Ni", "Ni", "Ni", "Ni", "Si", "Si", "Si", "Si", "Si", "C", "C", "C", "C", "C", "Si", "Si", "Si", "Si", "Si", "C", "C", "C", "C", "C", "Si", "Si", "Si", "Si", "Si", "C", "C", "C", "C", "C", "Si", "Si", "Si", "Si", "Si", "C", "C", "C", "C", "C", "Si", "Si", "Si", "Si", "Si", "C", "C", "C", "C", "C", "Si", "Si", "Si", "Si", "Si", "C", "C", "C", "C", "C", "Si", "Si", "Si", "Si", "Si", "C", "C", "C", "C", "C", "Si", "Si", "Si", "Si", "Si", "C", "C", "C", "C", "C", "Si", "Si", "Si", "Si", "Si", "C", "C", "C", "C", "C", "Si", "Si", "Si", "Si", "Si", "C", "C", "C", "C", "C", "Si", "Si", "Si", "Si", "Si", "Ni", "Ni", "Ni", "Ni", "Ni", "Ni", "Si", "Si", "Si", "Si", "Ni", "Ni", "Ni", "Ni", "Ni", "Ni", "Ni", "Ni", "Si", "Si", "Si", "Si", "Ni", "Ni", "Ni", "Ni", "Ni", "Ni", "Ni", "Ni", "Si", "Si", "Si", "Si", "Ni", "Ni"], "cartesian_positions_angstrom": [[-0.097, 1.67, -14.792], [-3.311, 3.266, -14.721], [-2.75, 8.109, -14.438], [0.336, 6.513, -14.354], [-0.839, 4.14, -13.845], [-3.947, 5.639, -13.808], [1.321, 4.476, -13.202], [-1.77, 2.301, -13.251], [-1.777, 6.134, -13.219], [-4.936, 3.513, -12.928], [1.976, 6.57, -12.372], [0.355, 2.404, -12.16], [-2.841, 4.24, -12.18], [-0.417, 7.755, -12.126], [-2.903, 7.635, -12.028], [-0.14, 5.312, -11.787], [-1.706, 1.513, -10.442], [-4.419, 4.618, -10.416], [1.608, 4.659, -10.39], [-1.622, 4.575, -10.296], [-1.594, 7.68, -10.251], [-4.596, 6.159, -9.3], [-1.541, 3.024, -9.276], [1.535, 6.182, -9.254], [-4.631, 3.11, -9.263], [-1.555, 6.132, -9.2], [0.012, 3.051, -8.205], [-0.009, 0.032, -8.17], [-3.084, 3.067, -8.166], [0.004, 6.144, -8.158], [-3.092, 6.156, -8.143], [0.005, 4.595, -7.095], [-3.085, 7.71, -7.083], [-0.007, 7.691, -7.076], [0.005, 1.548, -7.072], [-3.083, 4.608, -7.075], [-1.535, 4.611, -5.995], [1.537, 4.616, -5.992], [-1.545, 7.696, -5.988], [-1.539, 1.543, -5.989], [-4.619, 4.614, -5.982], [-4.619, 3.076, -4.897], [1.541, 3.078, -4.899], [1.537, 6.157, -4.903], [-1.54, 3.078, -4.899], [-1.539, 6.153, -4.905], [0.0, 6.157, -3.81], [-3.079, 3.079, -3.81], [-3.079, 6.157, -3.81], [0.0, 0.0, -3.81], [0.0, 3.079, -3.81], [-3.079, 1.539, -2.721], [-3.079, 4.618, -2.721], [-3.079, 7.696, -2.721], [0.0, 1.539, -2.721], [0.0, 4.618, -2.721], [1.539, 4.618, -1.633], [-1.539, 1.539, -1.633], [-1.539, 4.618, -1.633], [-1.539, 7.696, -1.633], [-4.618, 4.618, -1.633], [1.539, 6.157, -0.544], [-1.539, 3.079, -0.544], [-1.539, 6.157, -0.544], [-4.618, 3.079, -0.544], [1.539, 3.079, -0.544], [-3.079, 6.157, 0.544], [0.0, 0.0, 0.544], [0.0, 3.079, 0.544], [0.0, 6.157, 0.544], [-3.079, 3.079, 0.544], [-3.079, 7.696, 1.633], [0.0, 1.539, 1.633], [0.0, 4.618, 1.633], [-3.079, 1.539, 1.633], [-3.079, 4.618, 1.633], [-1.539, 4.618, 2.721], [-1.539, 7.696, 2.721], [-4.618, 4.618, 2.721], [1.539, 4.618, 2.721], [-1.539, 1.539, 2.721], [-1.539, 6.157, 3.81], [-4.618, 3.079, 3.81], [1.539, 3.079, 3.81], [1.539, 6.157, 3.81], [-1.539, 3.079, 3.81], [0.001, 3.074, 4.899], [-0.001, 6.154, 4.899], [-3.08, 3.079, 4.898], [-3.079, 6.158, 4.901], [-0.0, -0.002, 4.902], [-0.005, 7.695, 5.983], [-3.082, 4.618, 5.986], [0.003, 4.611, 5.987], [0.0, 1.535, 5.991], [-3.08, 7.696, 5.997], [-1.539, 4.61, 7.067], [-1.548, 1.536, 7.069], [-4.616, 4.614, 7.085], [-1.538, 7.699, 7.084], [1.536, 4.611, 7.089], [-1.553, 3.07, 8.149], [-1.536, 6.145, 8.152], [1.531, 6.163, 8.166], [-4.605, 3.083, 8.184], [1.531, 3.066, 8.187], [-0.004, 0.006, 9.247], [-3.059, 6.143, 9.251], [-0.044, 3.062, 9.253], [-0.012, 6.154, 9.251], [-3.053, 3.079, 9.283], [-3.066, 7.694, 10.284], [-0.038, 4.596, 10.318], [-0.029, 1.541, 10.367], [-3.079, 1.539, 10.368], [-3.043, 4.609, 10.393], [1.534, 4.464, 11.328], [-4.622, 4.681, 11.451], [-1.569, 7.819, 11.433], [-1.552, 1.297, 11.469], [-1.508, 4.822, 11.497], [1.648, 5.756, 13.039], [-1.708, 6.458, 13.161], [-4.306, 6.183, 13.209], [-4.911, 3.322, 13.266], [-2.017, 2.042, 13.544], [-0.762, 4.243, 13.593], [-2.956, 4.069, 14.182], [0.102, 2.289, 14.259], [-3.034, 7.727, 14.444], [0.079, 6.22, 14.51], [-3.934, 2.028, 15.086], [-0.785, 0.493, 15.15], [1.02, 4.18, 15.518], [-2.087, 5.716, 15.574], [-4.593, 4.464, 15.956], [-1.562, 2.91, 16.032], [-2.732, 8.214, 16.692], [0.346, 6.693, 16.71], [-3.708, 6.312, 17.16], [-0.614, 4.754, 17.149], [-3.677, 2.496, 17.25], [-0.594, 0.942, 17.304], [-2.734, 4.409, 17.768], [0.359, 2.851, 17.784], [-1.557, 6.75, 18.384], [1.532, 5.211, 18.396], [-5.07, 3.54, 18.851], [-2.004, 2.006, 18.849], [-3.906, 5.912, 19.422], [-0.814, 4.365, 19.395], [-2.943, 7.801, 19.943], [0.131, 6.272, 19.947], [-2.938, 3.986, 19.988], [0.142, 2.442, 20.018], [-3.899, 2.06, 20.526], [-0.816, 0.516, 20.534]]}}, {"contact_face": "(001)", "contact_strains_percent": [5.4, -1.5], "area_angstrom2": 56.9, "formula": "C54Ni48Si84", "electron_barrier_eV": 0.41, "hole_barrier_eV": 1.81, "interface_energy_J_per_m2": 2.02, "rough_electron_barriers_at_the_semiconductors_upper_and_lower_faces_from_the_field_in_its_middle_eV": [0.34, 0.48], "k_mesh": [4, 4, 1], "largest_force_eV_per_angstrom": 0.043, "relaxation_settled": true, "thickest_mixed_layer_angstrom": 0.0, "contact_atoms": 72, "contact_atoms_over_3.6_angstrom_from_the_semiconductors": 50, "structure_from_the_learned_potential": {"lattice_angstrom": [[6.157, 0.0, 0.0], [0.0, 9.236, 0.0], [-2.337, 2.162, 35.658]], "species": ["Ni", "Ni", "Ni", "Si", "Si", "Si", "Ni", "Ni", "Ni", "Ni", "Si", "Ni", "Si", "Ni", "Ni", "Si", "Ni", "Ni", "Si", "Si", "Si", "Si", "Si", "Si", "C", "C", "C", "C", "C", "C", "Si", "Si", "Si", "Si", "Si", "Si", "C", "C", "C", "C", "C", "C", "Si", "Si", "Si", "Si", "Si", "Si", "C", "C", "C", "C", "C", "C", "Si", "Si", "Si", "Si", "Si", "Si", "C", "C", "C", "C", "C", "C", "Si", "Si", "Si", "Si", "Si", "Si", "C", "C", "C", "C", "C", "C", "Si", "Si", "Si", "Si", "Si", "Si", "C", "C", "C", "C", "C", "C", "Si", "Si", "Si", "Si", "Si", "Si", "C", "C", "C", "C", "C", "C", "Si", "Si", "Si", "Si", "Si", "Si", "C", "C", "C", "C", "C", "C", "Si", "Si", "Si", "Si", "Si", "Si", "C", "C", "C", "C", "C", "C", "Si", "Si", "Si", "Si", "Si", "Si", "Ni", "Ni", "Ni", "Ni", "Si", "Si", "Si", "Ni", "Ni", "Ni", "Ni", "Ni", "Si", "Si", "Si", "Ni", "Ni", "Ni", "Ni", "Ni", "Ni", "Si", "Si", "Si", "Ni", "Ni", "Ni", "Ni", "Ni", "Ni", "Si", "Si", "Si", "Ni", "Ni", "Ni", "Ni", "Ni", "Ni", "Si", "Si", "Si", "Ni", "Ni", "Ni", "Ni", "Ni", "Ni", "Si", "Si", "Si", "Ni", "Ni", "Ni"], "cartesian_positions_angstrom": [[0.95, 2.8, -14.67], [4.988, 6.048, -14.66], [2.849, 9.194, -14.548], [0.619, 0.494, -14.128], [2.863, 6.798, -14.04], [5.116, 3.89, -13.934], [3.405, 2.542, -13.729], [1.089, 5.47, -13.701], [5.065, 8.391, -13.736], [1.203, 7.95, -12.772], [1.665, 3.478, -12.611], [5.694, 2.048, -12.542], [3.926, 0.671, -12.454], [1.829, 1.234, -12.419], [3.394, 4.952, -12.333], [5.578, 6.724, -12.274], [3.426, 7.709, -12.035], [5.93, 4.56, -11.928], [1.698, 7.732, -10.48], [1.518, 4.645, -10.413], [4.959, 1.558, -10.332], [4.511, 4.64, -10.311], [1.235, 1.552, -10.33], [4.551, 7.668, -10.217], [1.538, 6.194, -9.323], [1.557, 9.224, -9.294], [1.53, 3.11, -9.284], [4.576, 3.077, -9.263], [4.674, 0.008, -9.246], [4.594, 6.14, -9.172], [3.088, 0.016, -8.195], [3.052, 3.069, -8.182], [6.148, 3.101, -8.179], [0.014, 6.162, -8.172], [0.044, 9.225, -8.161], [3.044, 6.164, -8.149], [0.011, 1.547, -7.093], [3.072, 7.713, -7.086], [3.075, 1.54, -7.088], [3.056, 4.611, -7.084], [0.002, 4.626, -7.081], [0.014, 7.692, -7.075], [4.622, 1.541, -5.998], [4.61, 4.622, -5.996], [4.619, 7.698, -5.994], [1.542, 1.542, -5.988], [1.532, 4.615, -5.981], [1.544, 7.702, -5.98], [1.539, 3.077, -4.896], [1.54, 6.158, -4.898], [1.539, 0.004, -4.897], [4.618, 3.081, -4.907], [4.615, 6.159, -4.904], [4.619, 0.002, -4.906], [3.079, 0.0, -3.81], [3.079, 3.079, -3.81], [3.079, 6.157, -3.81], [6.157, 0.0, -3.81], [6.157, 3.079, -3.81], [6.157, 6.157, -3.81], [3.079, 1.539, -2.721], [3.079, 4.618, -2.721], [3.079, 7.696, -2.721], [6.157, 1.539, -2.721], [6.157, 4.618, -2.721], [6.157, 7.696, -2.721], [4.618, 7.696, -1.633], [4.618, 1.539, -1.633], [4.618, 4.618, -1.633], [1.539, 7.696, -1.633], [1.539, 1.539, -1.633], [1.539, 4.618, -1.633], [4.618, 0.0, -0.544], [4.618, 3.079, -0.544], [4.618, 6.157, -0.544], [1.539, 0.0, -0.544], [1.539, 3.079, -0.544], [1.539, 6.157, -0.544], [0.0, 6.157, 0.544], [0.0, 0.0, 0.544], [0.0, 3.079, 0.544], [3.079, 6.157, 0.544], [3.079, 0.0, 0.544], [3.079, 3.079, 0.544], [0.0, 7.696, 1.633], [0.0, 1.539, 1.633], [0.0, 4.618, 1.633], [3.079, 7.696, 1.633], [3.079, 1.539, 1.633], [3.079, 4.618, 1.633], [1.539, 4.618, 2.721], [1.539, 7.696, 2.721], [1.539, 1.539, 2.721], [4.618, 4.618, 2.721], [4.618, 7.696, 2.721], [4.618, 1.539, 2.721], [1.539, 6.157, 3.81], [1.539, 0.0, 3.81], [1.539, 3.079, 3.81], [4.618, 6.157, 3.81], [4.618, 0.0, 3.81], [4.618, 3.079, 3.81], [3.079, 3.088, 4.897], [3.075, 6.143, 4.897], [3.079, -0.002, 4.892], [6.161, 3.09, 4.9], [6.158, 6.146, 4.902], [6.157, -0.009, 4.894], [0.018, 1.542, 5.966], [3.097, 1.552, 5.97], [3.048, 7.679, 5.974], [6.141, 7.676, 5.994], [3.085, 4.616, 6.025], [0.004, 4.625, 6.032], [1.556, 1.529, 7.038], [4.649, 1.556, 7.044], [4.574, 7.671, 7.048], [1.524, 7.683, 7.081], [1.55, 4.62, 7.131], [4.62, 4.615, 7.139], [4.582, -0.001, 8.044], [1.546, 0.003, 8.139], [1.607, 3.032, 8.157], [4.729, 3.069, 8.228], [4.516, 6.156, 8.227], [1.49, 6.171, 8.261], [6.109, 9.186, 9.082], [3.159, 2.816, 9.209], [3.105, 0.051, 9.238], [6.023, 6.337, 9.327], [0.16, 3.009, 9.379], [3.014, 6.389, 9.421], [1.246, 4.866, 10.534], [5.474, 8.022, 10.836], [3.41, 1.465, 10.962], [3.042, 7.98, 11.068], [5.64, 1.156, 11.087], [3.29, 3.956, 11.252], [1.094, 6.98, 11.5], [5.168, 5.554, 11.501], [1.175, 2.566, 11.565], [2.773, 5.845, 12.458], [4.98, 3.011, 12.411], [0.88, 9.107, 12.392], [0.604, 4.423, 12.797], [4.54, 7.32, 12.856], [2.52, 1.199, 12.958], [4.686, 0.458, 13.208], [2.659, 3.513, 13.489], [0.556, 6.625, 13.635], [4.7, 5.093, 14.06], [0.574, 2.025, 14.077], [2.648, 8.171, 13.971], [0.533, 8.968, 14.659], [2.629, 5.912, 14.765], [4.642, 2.792, 14.685], [4.852, 7.563, 15.077], [0.78, 4.471, 15.072], [2.826, 1.395, 15.117], [1.115, 7.154, 15.975], [3.145, 4.023, 15.924], [5.154, 0.893, 15.857], [5.433, 5.694, 16.271], [1.318, 2.618, 16.282], [3.305, 8.716, 16.261], [1.242, 0.339, 16.901], [3.332, 6.45, 16.97], [5.378, 3.385, 16.881], [5.368, 8.012, 17.537], [1.273, 4.93, 17.541], [3.324, 1.862, 17.523], [1.282, 7.2, 18.242], [3.375, 4.152, 18.176], [5.41, 1.06, 18.131], [5.2, 5.56, 18.548], [1.06, 2.468, 18.543], [3.121, 8.623, 18.521], [0.782, 9.13, 19.381], [2.808, 5.986, 19.451], [4.884, 2.928, 19.339], [4.649, 7.421, 19.721], [0.57, 4.363, 19.737], [2.61, 1.296, 19.681], [0.612, 6.742, 20.48], [2.657, 3.557, 20.378], [4.693, 0.483, 20.357]]}, "structure_relaxed_in_r2scan": {"lattice_angstrom": [[6.157, 0.0, 0.0], [0.0, 9.236, 0.0], [-2.393, 2.114, 35.647]], "species": ["Ni", "Ni", "Ni", "Si", "Si", "Si", "Ni", "Ni", "Ni", "Ni", "Si", "Ni", "Si", "Ni", "Ni", "Si", "Ni", "Ni", "Si", "Si", "Si", "Si", "Si", "Si", "C", "C", "C", "C", "C", "C", "Si", "Si", "Si", "Si", "Si", "Si", "C", "C", "C", "C", "C", "C", "Si", "Si", "Si", "Si", "Si", "Si", "C", "C", "C", "C", "C", "C", "Si", "Si", "Si", "Si", "Si", "Si", "C", "C", "C", "C", "C", "C", "Si", "Si", "Si", "Si", "Si", "Si", "C", "C", "C", "C", "C", "C", "Si", "Si", "Si", "Si", "Si", "Si", "C", "C", "C", "C", "C", "C", "Si", "Si", "Si", "Si", "Si", "Si", "C", "C", "C", "C", "C", "C", "Si", "Si", "Si", "Si", "Si", "Si", "C", "C", "C", "C", "C", "C", "Si", "Si", "Si", "Si", "Si", "Si", "C", "C", "C", "C", "C", "C", "Si", "Si", "Si", "Si", "Si", "Si", "Ni", "Ni", "Ni", "Ni", "Si", "Si", "Si", "Ni", "Ni", "Ni", "Ni", "Ni", "Si", "Si", "Si", "Ni", "Ni", "Ni", "Ni", "Ni", "Ni", "Si", "Si", "Si", "Ni", "Ni", "Ni", "Ni", "Ni", "Ni", "Si", "Si", "Si", "Ni", "Ni", "Ni", "Ni", "Ni", "Ni", "Si", "Si", "Si", "Ni", "Ni", "Ni", "Ni", "Ni", "Ni", "Si", "Si", "Si", "Ni", "Ni", "Ni"], "cartesian_positions_angstrom": [[0.971, 2.894, -14.605], [5.03, 6.129, -14.618], [2.887, 9.268, -14.549], [0.66, 0.554, -14.142], [2.884, 6.87, -14.045], [5.131, 3.929, -13.946], [3.427, 2.578, -13.743], [1.134, 5.534, -13.694], [5.093, 8.485, -13.715], [1.226, 8.009, -12.778], [1.794, 3.583, -12.559], [5.682, 2.039, -12.578], [3.889, 0.702, -12.427], [1.816, 1.314, -12.42], [3.554, 5.028, -12.49], [5.612, 6.761, -12.277], [3.442, 7.709, -12.051], [5.988, 4.549, -11.942], [1.709, 7.727, -10.477], [1.462, 4.607, -10.351], [4.957, 1.549, -10.332], [4.535, 4.633, -10.34], [1.261, 1.541, -10.326], [4.548, 7.655, -10.223], [1.543, 6.183, -9.328], [1.554, 9.215, -9.286], [1.515, 3.086, -9.252], [4.561, 3.072, -9.281], [4.678, -0.001, -9.251], [4.598, 6.124, -9.189], [3.088, 0.01, -8.197], [3.048, 3.058, -8.18], [6.131, 3.092, -8.172], [0.01, 6.153, -8.179], [0.042, 9.211, -8.159], [3.052, 6.15, -8.157], [0.003, 1.537, -7.089], [3.075, 7.702, -7.089], [3.075, 1.531, -7.084], [3.058, 4.604, -7.081], [-0.004, 4.62, -7.077], [0.013, 7.682, -7.073], [4.618, 1.534, -5.996], [4.607, 4.619, -5.994], [4.618, 7.691, -5.995], [1.538, 1.537, -5.99], [1.532, 4.609, -5.984], [1.546, 7.696, -5.984], [1.539, 3.074, -4.896], [1.541, 6.153, -4.898], [1.538, -0.0, -4.898], [4.617, 3.077, -4.905], [4.614, 6.156, -4.901], [4.618, -0.004, -4.903], [3.079, 0.0, -3.81], [3.079, 3.079, -3.81], [3.079, 6.157, -3.81], [6.157, 0.0, -3.81], [6.157, 3.079, -3.81], [6.157, 6.157, -3.81], [3.079, 1.539, -2.721], [3.079, 4.618, -2.721], [3.079, 7.696, -2.721], [6.157, 1.539, -2.721], [6.157, 4.618, -2.721], [6.157, 7.696, -2.721], [4.618, 7.696, -1.633], [4.618, 1.539, -1.633], [4.618, 4.618, -1.633], [1.539, 7.696, -1.633], [1.539, 1.539, -1.633], [1.539, 4.618, -1.633], [4.618, 0.0, -0.544], [4.618, 3.079, -0.544], [4.618, 6.157, -0.544], [1.539, 0.0, -0.544], [1.539, 3.079, -0.544], [1.539, 6.157, -0.544], [0.0, 6.157, 0.544], [0.0, 0.0, 0.544], [0.0, 3.079, 0.544], [3.079, 6.157, 0.544], [3.079, 0.0, 0.544], [3.079, 3.079, 0.544], [0.0, 7.696, 1.633], [0.0, 1.539, 1.633], [0.0, 4.618, 1.633], [3.079, 7.696, 1.633], [3.079, 1.539, 1.633], [3.079, 4.618, 1.633], [1.539, 4.618, 2.721], [1.539, 7.696, 2.721], [1.539, 1.539, 2.721], [4.618, 4.618, 2.721], [4.618, 7.696, 2.721], [4.618, 1.539, 2.721], [1.539, 6.157, 3.81], [1.539, 0.0, 3.81], [1.539, 3.079, 3.81], [4.618, 6.157, 3.81], [4.618, 0.0, 3.81], [4.618, 3.079, 3.81], [3.079, 3.087, 4.902], [3.077, 6.143, 4.901], [3.082, -0.0, 4.895], [6.162, 3.088, 4.903], [6.16, 6.144, 4.904], [6.157, -0.007, 4.893], [0.024, 1.54, 5.963], [3.102, 1.549, 5.976], [3.054, 7.683, 5.97], [6.144, 7.678, 5.986], [3.09, 4.613, 6.023], [0.01, 4.622, 6.027], [1.558, 1.533, 7.046], [4.662, 1.551, 7.051], [4.583, 7.675, 7.045], [1.525, 7.688, 7.074], [1.556, 4.622, 7.132], [4.629, 4.611, 7.139], [4.586, -0.009, 8.047], [1.54, 0.004, 8.144], [1.624, 3.032, 8.161], [4.749, 3.062, 8.233], [4.532, 6.159, 8.215], [1.495, 6.18, 8.235], [6.102, 9.184, 9.107], [3.178, 2.82, 9.219], [3.103, 0.03, 9.229], [6.034, 6.31, 9.342], [0.187, 3.034, 9.386], [3.012, 6.408, 9.375], [1.096, 4.845, 10.677], [5.488, 8.017, 10.876], [3.412, 1.418, 10.947], [3.091, 7.91, 11.042], [5.641, 1.16, 11.107], [3.209, 3.942, 11.255], [1.138, 7.036, 11.474], [5.059, 5.571, 11.542], [1.148, 2.571, 11.607], [2.704, 5.822, 12.474], [4.876, 2.966, 12.436], [0.946, 9.166, 12.39], [0.466, 4.384, 12.862], [4.473, 7.323, 12.882], [2.574, 1.288, 12.963], [4.698, 0.434, 13.214], [2.596, 3.567, 13.521], [0.515, 6.662, 13.586], [4.665, 5.097, 14.112], [0.541, 2.054, 14.124], [2.625, 8.253, 14.043], [0.47, 8.964, 14.631], [2.604, 5.962, 14.763], [4.588, 2.792, 14.694], [4.808, 7.57, 15.101], [0.78, 4.529, 15.093], [2.783, 1.423, 15.133], [1.093, 7.175, 15.963], [3.143, 4.068, 15.932], [5.127, 0.906, 15.862], [5.426, 5.723, 16.297], [1.32, 2.67, 16.3], [3.302, 8.755, 16.296], [1.219, 0.353, 16.885], [3.312, 6.474, 16.967], [5.366, 3.399, 16.863], [5.347, 8.028, 17.576], [1.258, 4.941, 17.565], [3.314, 1.868, 17.541], [1.275, 7.226, 18.22], [3.371, 4.181, 18.163], [5.421, 1.102, 18.118], [5.189, 5.586, 18.568], [1.062, 2.492, 18.538], [3.095, 8.636, 18.541], [0.76, 9.145, 19.378], [2.772, 5.997, 19.439], [4.868, 2.958, 19.327], [4.59, 7.416, 19.749], [0.53, 4.364, 19.75], [2.564, 1.305, 19.701], [0.58, 6.755, 20.441], [2.639, 3.59, 20.339], [4.673, 0.514, 20.314]]}}], "notes_on_the_results": {"notes": ["the search could add or remove atoms at the chemical potentials given, as if from a reservoir, and the interface energy includes what that gained; had the two crystals been their only source, with pure elements left over, the same cells would give 2.11 J/m², or less if those elements reacted in turn"]}, "run_times": ["structure search with the learned potential PET-MAD, 3 runs (157 to 264 atoms): 1,470 to 1,807 s each on 16 vCPUs (AMD EPYC).", "r²SCAN relaxation in our DFT code, 3 runs (157 to 264 atoms): 140 to 275 s each on 16 vCPUs (AMD EPYC, Intel Xeon).", "r²SCAN single point in our DFT code (264 atoms): 3,433 s on 16 vCPUs (Intel Xeon).", "r²SCAN single point in our DFT code, 2 runs (157 to 186 atoms): 135 to 169 s each on 16 vCPUs (AMD EPYC, Intel Xeon)."]}